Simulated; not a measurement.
{"formula": "K2Ag4S3", "space_group": "C2/m", "property": "point defect", "of": {"defect": "Ag vacancy", "site": ["Ag", "4i", 0.4868, 0, 0.6223]}, "method": {"name": "HSE06 supercell at one k-point, with the atoms held where r²SCAN left them after a search in PBEsol, and corrected for its size", "program": "VASP 6.6.1, with our DFT code for the band gap and the permittivities, and pydefect 0.10.1 for the correction"}, "notes": ["Only the nearest neighbours are listed, so longer bonds may be left out.", "A shallow level's depth isn't the hybrid's own, since the model takes its mass and permittivity from the study in r²SCAN.", "The remaining notes are on the crystal's structure and ground state.", "r²SCAN puts Cu's and Ag's filled d levels too high, so such a compound's gap is typically 0.6 to 1.1 eV too narrow, and can close."], "caution": "Some of these results are doubtful; see the notes after them.", "values": {"host_band_gap_eV": 0.88, "stable_charges": [0, -1], "transition_levels": [{"charges": "0/-1", "above_valence_band_eV": 0.03, "below_conduction_band_eV": 0.85, "kind": "shallow acceptor"}]}, "structure": {"cell": {"a": 17.573, "b": 4.265, "c": 11.586, "beta": 108.25}, "sites": [["K", "4i", 0.1679, 0, 0.3404], ["K", "4i", 0.3134, 0, 0.1587], ["Ag", "4i", 0.092, 0, 0.0111], ["Ag", "4i", 0.0888, 0, 0.5848], ["Ag", "4i", 0.4777, 0, 0.8677], ["Ag", "4i", 0.4868, 0, 0.6223], ["S", "4i", 0.0332, 0, 0.7753], ["S", "4i", 0.3378, 0, 0.886], ["S", "4i", 0.354, 0, 0.4595]], "relaxed_in": "r²SCAN", "starting_structure": "a measured one from the Crystallography Open Database"}, "ground_state": {"method": "r²SCAN", "program": "our DFT code", "energy_above_hull_meV_per_atom": 0, "magnetic_order": "none"}, "notes_on_the_results": {"notes": ["Charges from +1 to −1 were calculated, in a supercell of 54 atoms whose images lie 10.9 Å apart. There, at one mean-value k-point, away from Γ, VASP relaxed 14 defect structures with PBEsol, and then, with r²SCAN, the best at each charge that the defect held. A relaxation stops, often at its first step in the second functional, once it is predicted to gain under 4 meV more in the first or 8 meV in the second, and that gain is counted. One that runs out of steps may have up to 50 meV left. The size correction (after Kumagai and Oba) uses a static permittivity of 8 to 22 by axis, from our DFT code's perturbation theory with r²SCAN. That functional gives this crystal a direct gap of only 0.38 eV, so the permittivity is a rough one, from a coarse k-mesh that avoids the points of high symmetry. Of three sites it is on the one that is lowest at a charge of −1, by 0.15 and 0.55 eV in PBEsol. Its other charges were started only there, and on another site its levels may differ. Of the four sites that Ag has, only three were calculated.", "VASP then ran HSE06 on two of the defect's structures and on the perfect cell, with the atoms held. Those are the states that were stable in r²SCAN or might become so, and the hybrid hasn't tested any other charge. The valence-band top is the perfect cell's highest level, moved by r²SCAN's step from its k-point to the true top, and the gap of 0.9 eV is HSE06's by our DFT code.", "As the Fermi level rises through the gap, the defect's charge goes from 0 to −1. (0/−1) is shallow: no deeper state of its hole was found, and a hydrogen-like model with a calculated band mass of 0.39 free-electron masses binds it by roughly 0.027 eV. No positive state was found to be stable in the gap.", "Counting from the valence-band top, the study from r²SCAN's energies, in the same gap, has (0/−1) shallow, about 0.027 eV from the valence-band top by a hydrogen-like model.", "At a charge of −1, one Ag atom nearby moves 1.5 Å, to lie between two empty sites, and then has 2 S at 2.36 Å and 4 Ag at 2.81 Å.", "In HSE06 some of the charge is in a band at a charge of 0, so that state is left out.", "These further numbers aren't settled. A state at a charge of 0 isn't counted, since some of the charge is in a band. If it is counted, then by HSE06's own states, at 0 and −1, (0/−1) lies 0.17 eV above the valence-band top. The energy of so spread a hole depends on the cell. At its one k-point, the perfect crystal's highest filled level lies 0.12 eV below the valence-band top, and the hole gains up to 0.11 eV by exchange with itself."], "on_the_method": {"known_error": "This sort of defect wasn't checked systematically, but donors' levels deeper than 0.1 eV were 0.3 eV from measured ones on average, and anion vacancies' 0.5 eV."}}, "run_times": {"this_property": ["Our DFT code, r²SCAN single point (18 atoms, 36 k-points): 22 s on 4 vCPUs (Intel Xeon).", "Our DFT code, HSE06 single point, 2 runs (18 atoms, 60 k-points): 3.1 to 3.4 min each on 32 vCPUs (Intel Xeon).", "Our DFT code, r²SCAN single point with band energies (18 atoms, 60 k-points, bands at 4 k-points): 51 s on 4 vCPUs (Intel Xeon).", "Our DFT code, r²SCAN DFPT permittivity and Born charges with their ground state (18 atoms, 25 k-points): 9.2 min on 16 vCPUs (Intel Xeon).", "Our DFT code, r²SCAN DFPT Γ-point phonons with their ground state (18 atoms, 25 k-points): 14 min on 16 vCPUs (AMD EPYC).", "pydefect, finite-size charge corrections, 14 runs: 1 to 3 s each on 4 vCPUs, summing to 29 s.", "Its runs, timed or not, include those on the perfect crystal, and the semilocal search for the defect's structures."]}}